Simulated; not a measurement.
{"fragment": "CHCHCC", "formula": "C4H2", "face": "Al₃Ti(110)", "about": "Part of a network of reactions for the thermal atomic layer deposition of Al3Ti on itself. The slab was cut from the crystal at rev-vdW-DF2's lattice (a = 3.833, c = 8.610 Å), and is 8.1 Å thick, with its lowest 57% of atoms held and Al outermost. In rev-vdW-DF2 it had the lowest surface energy of 23 endings of 9 low-index faces that aren't polar, each in its smallest cell, at chemical potentials midway between those of the film's equilibria with its two neighbouring solids. In rev-vdW-DF2's tests of this slab with Cl, CO and an adatom, a finer k-mesh than the energies' moved an energy of adsorption by up to 0.03 eV (1.9%), a wider cell (where the site was the same) by 0.007 eV (0.5%), and more held layers by 0.07 eV (4.5%), where the percentages are of those energies' mean size.", "method": "Plane-wave PAW DFT. rev-vdW-DF2 made the structures and vibrations, from starts that learned potentials proposed, and r²SCAN+rVV10, optB88-vdW and RPBE are single points on those structures. optB88-vdW is close kin to rev-vdW-DF2, so their agreement shows little, and RPBE has no dispersion, so it binds large fragments too weakly. A star marks what is adsorbed. Each fragment is alone in its cell on a clean face, where a film that grows is crowded and rough. Energies are electronic, with no zero-point energy unless they say so. The slab is Al66Ti18, with its lowest 48 atoms held, in a cell of 1.40 nm² by 25 Å, with a dipole correction. Its k-mesh is 2×2 shifted for structures and 3×3 shifted for energies, which are extrapolated from a Gaussian smearing of 0.2 eV. Each energy had a search for lower electronic states. rev-vdW-DF2's also tested for a magnet, and the other methods have spin only where it found one. Free molecules and solids were relaxed in rev-vdW-DF2 too, in cells and meshes of their own, and each method has one cutoff for them and the slab. Atoms count as bonded within 1.22 times the sum of their covalent radii plus 0.1 Å, and hollows of different stacking aren't told apart. Wavenumbers are with the slab held still, so by the reduced mass the stretch of a bond to one of its atoms is too low, by up to about half where that atom is much the lighter.", "search": "The learned potential PET-MAD relaxed 112 starts, which were made by docking it at random sites. It then tried 64 changes to the lowest. Another learned potential relaxed 144 more starts. DFT relaxed 5 of the proposed structures.", "known_errors": ["Against 9 binding energies of H, O and small molecules on Ru, Rh and Ir, derived from measurements, the mean absolute error was 0.33 eV (29% of the mean size) in rev-vdW-DF2, 0.49 (43%) in r²SCAN+rVV10, 0.33 (29%) in optB88-vdW and 0.29 (25%) in RPBE. In rev-vdW-DF2, all of them were too strong. RPBE's error is mostly that of NH₃ and two alkanes, which it binds too weakly or not at all. In rev-vdW-DF2, 7 differences between them of over 0.2 eV (0.61 on average) were 25% off, and 100% had the right sign. So rev-vdW-DF2 missed our pass mark (0.2 eV and 25%, with differences under 50% off and 85% right in sign). Trends between faces are barely tested. No measured case had a halogen, a precursor or a large ligand, or was on Mo or a compound.", "A random 75 early fragments were searched again, about three times as hard and from another seed. In rev-vdW-DF2 that found a state over 0.1 eV lower (3% of a mean formation energy) in 6 of them, by at most 0.8 eV. The larger ones among them had had about 50 to 65 starts on PET-MAD, where later ones have 112."], "first_starts_that_became_something_else_on_PET-MAD": {"cyclo[C(C)CHCH]*": 2, "cyclo[CCCHCH]*": 1}, "formation_energy_eV": {"reaction": "4 CH4(g) → CHCHCC* + 7 H2(g)", "rev-vdW-DF2": 5.31, "r²SCAN+rVV10": 5.99, "optB88-vdW": 5.2, "RPBE": 6.5, "range": "1.30 eV, 23% of their mean size (0.79 eV without RPBE)", "signs": "agree"}, "in_rev-vdW-DF2": {"bonded": "C to 2 Al and 1 Ti; C to 1 Al and 1 Ti; C to 1 Al; C to 2 Al", "bonds_to_the_slab_Å": {"C1–Al(s)": [1.96, 1.97], "C1–Ti(s)": [2.24], "C2–Ti(s)": [2.15], "C2–Al(s)": [2.45], "C3–Al(s)": [2.42], "C5–Al(s)": [2.02, 2.13]}, "own_bonds_Å": {"C1–C2": 1.37, "C2–C3": 1.41, "C3–H4": 1.1, "C3–C5": 1.41, "C5–H6": 1.09}, "bader_charge_e": -3.19, "bader_charges_e": {"C1": -1.54, "C2": -0.59, "C3": -0.1, "H4": 0.05, "C5": -1.05, "H6": 0.04}, "work_function_eV": {"clean": 4.3, "with_it": 4.13}, "d_band_centre_of_the_bonded_atoms_when_clean_eV": 1.23, "largest_move_of_a_slab_atom_Å": 0.26, "wavenumbers_cm-1": "153 207 271 303 313 381 465 468 683 770 869 923 1042 1183 1293 1466 2986 3059", "poses_and_their_eV_above_it_on_the_structures_mesh": [["C to 2 Al and 1 Ti; C to 1 Al and 1 Ti; C to 1 Al; C to 2 Al", 0.0], ["C to 2 Al and 1 Ti; C to 3 Al and 1 Ti; C to 1 Al; C to 2 Al", 0.2], ["C to 3 Al and 1 Ti; C to 2 Al and 1 Ti; C to 2 Al", 0.23], ["C to 3 Al and 1 Ti; C to 2 Al (×2)", 0.39]], "structure_Å": "C1 0.00 0.00 0.73; C2 -0.06 -1.35 0.94; C3 -0.15 -2.29 1.99; H4 -0.45 -1.98 3.00; C5 0.16 -3.63 1.63; H6 0.06 -4.43 2.36; Ti(s) 0.06 -1.14 -1.20; Al(s) 1.50 1.11 0.10; Al(s) -1.43 1.18 0.10; Al(s) -1.27 -3.30 0.09; Al(s) 1.47 -3.45 0.11"}, "run_times": ["a search for a fragment's poses with the learned potential PET-MAD (90 atoms): 502 s on 16 vCPUs (AMD EPYC).", "relaxations with a learned potential, and not DFT (90 atoms): 20 s on one shared H100.", "rev-vdW-DF2 relaxation of a slab, 6 runs (84 to 90 atoms): 22 to 151 s each on 16 vCPUs (AMD EPYC, Intel Xeon).", "rev-vdW-DF2 single point on a slab, with a search for lower electronic states, 3 runs (84 to 90 atoms): 16 to 578 s each on 16 vCPUs (AMD EPYC, Intel Xeon).", "r²SCAN+rVV10 single point on a slab, with a search for lower electronic states, 2 runs (84 to 90 atoms): 87 to 120 s each on 16 vCPUs (AMD EPYC).", "optB88-vdW single point on a slab, with a search for lower electronic states, 2 runs (84 to 90 atoms): 23 to 58 s each on 16 vCPUs (AMD EPYC).", "RPBE single point on a slab, with a search for lower electronic states, 2 runs (84 to 90 atoms): 21 to 32 s each on 16 vCPUs (AMD EPYC).", "rev-vdW-DF2 force constants of an adsorbate by finite differences in the DFT code (90 atoms): 411 s on 16 vCPUs (AMD EPYC)."]}